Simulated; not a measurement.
{"formula": "NaInO2", "space_group": "R-3m", "property": "an insulator's quasiparticle gap, as photoemission measures it", "method": {"name": "G₀W₀, starting from the crystal as relaxed in r²SCAN", "program": "dft", "settings": {"start": "HSE06"}, "as_run": ["G₀W₀ from HSE06, by the DFT code, on the structure that r²SCAN relaxed in the DFT code, with the screening's full dependence on frequency and without spin–orbit coupling or phonons."], "by_quantity": ["band gap, least direct gap: G₀W₀ from HSE06"], "in_general": "One step of many-body perturbation theory corrects a starting functional's band edges for screened exchange and correlation. Excitons, phonons and spin–orbit coupling, which usually lower absorption edges, are left out. Started from r²SCAN it averaged 0.1 eV above 24 simple solids' measured gaps, and started from HSE06 0.3, scattering by 0.2. From r²SCAN, shallow filled d levels left gaps too narrow, by 1.4 eV in CuCl and 0.5 in ZnO, probably partly because our basis is incomplete. The DFT code calculates the quasiparticle levels. Our own scripts extrapolate them in plane waves and k-points, interpolate the corrections onto the crystal's denser bands, and for heavy atoms may estimate spin–orbit coupling from its effect in r²SCAN."}, "notes": ["G₀W₀ from HSE06, by the DFT code, on the structure that r²SCAN relaxed in the DFT code, with the screening's full dependence on frequency and without spin–orbit coupling or phonons."], "values": {"band_gap_by_G₀W₀_from_HSE06_in_eV": 4.68, "least_direct_gap_by_G₀W₀_from_HSE06_in_eV": 4.76, "excess_of_the_least_direct_gap_over_the_band_gap_by_G₀W₀_from_HSE06_in_eV": 0.08}, "structure": {"cell": {"a": 3.241, "c": 16.317}, "sites": [["Na", "3a", 0, 0, 0], ["In", "3b", 0, 0, 0.5], ["O", "6c", 0, 0, 0.2381]], "relaxed_in": "r²SCAN", "starting_structure": "a calculated one from the Materials Project"}, "notes_on_the_results": {"notes": ["Band gap by G₀W₀: 4.68 eV, indirect, from the zone-boundary point k = (0, 0, 1.5) to Γ. The least direct gap is 4.76 eV, at Γ. Here k is in the reciprocal axes of the conventional cell.", "In HSE06, G₀W₀'s two edge states lie 3.59 eV apart. With bare exact exchange in place of HSE06's exchange and correlation they would lie 11.3 eV apart, so screening takes back 6.6 eV. The quasiparticles' weights Z are 0.79 at the top and 0.85 at the bottom.", "Convergence: 108 k-points, with the screening and the empty bands cut off at 100 eV, give an unconverged 4.22 eV. Extrapolating the mesh, from 50 and 108 points, changes that by −0.01 eV. Extrapolating the basis, by runs with harder PAW files and cutoffs of up to 400 eV on a coarser mesh, from r²SCAN, and by a remainder that is fitted to higher cutoffs in small cells, changes it by +0.46 eV. The numerical error is about ±0.07 eV, mostly from the basis.", "Spin–orbit coupling changes r²SCAN's gap by under 0.02 eV."], "on_the_method": {"caveats": ["The numerical error is about ±0.07 eV, mostly from the basis."], "uncertainty_of_the_calculation": {"band gap": "0.07 eV"}}}, "run_times": {"this_calculation": ["G₀W₀@HSE06 quasiparticle energies with their ground state, 2 runs (4 atoms, 129 bands, 100 eV screening cutoff): 9 s (50 k-points) and 14 s (108 k-points) on 4 vCPUs (AMD EPYC).", "G₀W₀@r²SCAN quasiparticle energies with their ground state, 4 runs (4 atoms, 16 k-points): from 4 s (129 bands, 100 eV screening cutoff) to 15 s (920 bands, 400 eV screening cutoff) on 4 vCPUs (AMD EPYC), summing to 31 s.", "r²SCAN single point with band energies (4 atoms, 196 k-points, bands at 24 k-points): 3 s on 4 vCPUs (AMD EPYC).", "r²SCAN+SOC single point with band energies (4 atoms, 196 k-points, with a search for the band edges over many further k-points): 7 s on 4 vCPUs (AMD EPYC).", "Together these used 4.3 vCPU-minutes."]}}